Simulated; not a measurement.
{"property": "XPS core-level shifts at a defect", "host": "4H-SiC", "formula": "SiC", "space_group": "P6_3mc", "defect": "F on a site of C next to Ti on a site of Si", "symbol": "F_C–Ti_Si(+3)", "charge": 3, "series": ["Core-level shifts of F in 4H-SiC", "Core-level shifts of Ti in 4H-SiC", "Core-level shifts of the host's atoms around a guest on a site of C next to Ti on a site of Si in 4H-SiC"], "method": "Every value is calculated by DFT, and not measured, in the plane-wave PAW program VASP 6.6.1. The cell has 160 sites, on a lattice from r²SCAN in our DFT code, with one mean-value k-point, a cutoff of 410 eV and the PAW files C, F, Si_GW and Ti_sv. The start is the lowest state of this charge in an earlier search of many sites, shapes and spins, in r²SCAN and HSE06. Its relaxation is in the meta-GGA r²SCAN, as a closed shell. That state's bonds, charges and core levels are used to choose at most three atoms, within 5.5 Å of the defect. On that structure, r²SCAN, the screened hybrid HSE06 and the GGA PBEsol give each one's binding energy as the difference of two total energies (ΔSCF), without and with a whole core hole. Its electron leaves the cell, the valence electrons relax, and the atoms and the other core electrons are held. The hole has no spin, and there is no spin–orbit coupling. Such an energy holds a constant of the PAW file, so only its shift is given, from a reference in the same supercell. Our own code aligns each cell with the perfect one by its far atoms' core levels, and takes out the potential of a charged defect's images, as Kumagai and Oba's point charges (Phys. Rev. B 89, 195205) in the crystal's calculated static permittivity. Bader charges are from critic2, with the smooth valence density summed in the whole density's basins, so they can differ from all-electron ones. The warm-ups start from neutral atoms' density, which in a charged cell draws a harmless warning from VASP's mixer (BRMIX).", "definitions": "A positive shift is to a higher binding energy. It's that between two peaks of one sample, with one Fermi level, in the limit of few defects. A defect that moves the Fermi level also moves all the peaks together, which isn't counted. A charged defect's own potential is counted, with no screening by free carriers or by a nearby defect of the other sign. The initial-state part is from the Kohn–Sham core level in the ground state, and the screening part is the rest, which is negative where the electrons screen the hole better than at the reference. The final state is the one that an SCF with a closed shell reached, and there are no satellites, widths or intensities. Few atoms lie beside a dilute defect, so a shift doesn't show that its peak could be seen. A small v is a vacancy.", "lab_check": "This method missed its lab check, whose mark was a mean miss of 25%. On 36 shifts of a host's atom with one or two known bonds changed, r²SCAN's mean miss was 0.63 eV, or 56% of the measured shifts' mean size (59% in HSE06 and 52% in PBEsol). Of the 34 that were measured at 0.3 eV or more, it gave 33 the right sign and 1 almost no shift, but it gave the smaller shift of Si–H in silicon the wrong sign. All are lines of O, C, Si, Ge or As, so no metal's line was checked, and none was measured at a lone defect in a bulk crystal. They are of the same bond at a surface, at an interface or in a film, where its strain, screening and charge differ. Our shift was too large in 13 of the 14 where our defect was charged (mostly O–H), and too small in 15 of the 22 where it was neutral. On 6 shifts between two forms of a guest, mostly in heavily doped or implanted samples, r²SCAN's mean miss was 2.55 eV (89%), with every sign right. Most of that miss is from two shifts in SiO₂ between forms of opposite charge, which it made about 2.5 times too large.", "known_error": "In our tests in r²SCAN, a cell about twice as large moved 35 shifts at 16 charged defects by a mean 0.02 eV (1.5% of their mean size) and at most 0.08, and 12 shifts at 6 neutral ones by a mean 0.04 eV (6%) and at most 0.15, at a deep defect in silicon. A cutoff of 600 eV with harder PAW files for the light elements moved 20 shifts by a mean 0.01 eV (0.7%). Like atoms' core levels in the perfect cells differ by up to 0.04 eV, and mostly by under 0.01, so a shift of under 0.1 eV means little. Searching 61 defects again, with three times the random moves, found a lower state at 7 of their 183 stable charges (4%).", "lines": [{"line": "F 1s", "atom": "F1", "which": "the defect's own F", "neighbours_in_r²SCAN": "3 Si at 1.92 to 2.36 Å and 1 Ti at 2.02 Å", "Bader_charge_in_r²SCAN_e": -0.89, "against": "the line of F_C(+1) in the same crystal", "shift_eV": {"r²SCAN": 1.41, "HSE06": 1.52, "PBEsol": 1.29}, "agreement_between_methods": "The three methods agree on the sign. They span 0.23 eV, or 16% of their mean size.", "parts_in_r²SCAN_eV": {"initial_state": 1.75, "screening": -0.34}, "alignment_and_images_included_in_r²SCAN_eV": 0.67, "reference_sites_in_r²SCAN": [{"neighbours": "2 Si at 1.79 to 1.80 Å", "Bader_charge_e": -0.99}]}, {"line": "Ti 2p", "atom": "Ti2", "which": "the defect's own Ti", "neighbours_in_r²SCAN": "3 C at 1.96 to 2.00 Å and 1 F at 2.02 Å", "Bader_charge_in_r²SCAN_e": 1.79, "against": "the line of Ti_Si(0) in the same crystal", "shift_eV": {"r²SCAN": 1.78, "HSE06": 1.91, "PBEsol": 1.67}, "agreement_between_methods": "The three methods agree on the sign. They span 0.24 eV, or 13% of their mean size.", "parts_in_r²SCAN_eV": {"initial_state": 1.98, "screening": -0.2}, "alignment_and_images_included_in_r²SCAN_eV": 0.98, "reference_sites_in_r²SCAN": [{"neighbours": "4 C at 2.00 to 2.02 Å", "Bader_charge_e": 1.77}]}, {"line": "C 1s", "atom": "C4", "which": "the C whose bonds the defect changes most, or one of several such, which is on or near a site of its own, 2.0 Å from the nearest part of the defect", "neighbours_in_r²SCAN": "3 Si at 1.88 to 1.89 Å and 1 Ti at 1.96 Å", "Bader_charge_in_r²SCAN_e": -2.42, "against": "the line of C on the same kind of site in the perfect crystal", "shift_eV": {"r²SCAN": 0.83, "HSE06": 0.86, "PBEsol": 0.82}, "shift_from_the_mean_line_of_all_its_sites_eV": {"r²SCAN": 0.8, "HSE06": 0.83, "PBEsol": 0.8}, "agreement_between_methods": "The three methods agree on the sign. They span 0.04 eV, or 5% of their mean size.", "parts_in_r²SCAN_eV": {"initial_state": 1.03, "screening": -0.2}, "alignment_and_images_included_in_r²SCAN_eV": 0.98, "reference_sites_in_r²SCAN": [{"is_this_atom's": true, "share": 0.5, "neighbours": "4 Si at 1.88 to 1.90 Å", "Bader_charge_e": -2.73, "shift_from_the_mean_eV": -0.03}, {"share": 0.5, "neighbours": "4 Si at 1.89 Å", "Bader_charge_e": -2.73, "shift_from_the_mean_eV": 0.03}]}], "structure_in_r²SCAN": {"shape": "One F lies on a 4-fold site of C, with 3 Si at 1.92 to 2.36 Å and 1 Ti at 2.02 Å. One Ti lies on a 4-fold site of Si, with 3 C at 1.96 to 2.00 Å and 1 F at 2.02 Å. Those two atoms are 2.02 Å apart. The site of C that holds F is of kind 1 of 2, which has 4 Si at 1.88 to 1.90 Å in the perfect crystal. The site of Si that holds Ti is of kind 1 of 2, which has 4 C at 1.88 to 1.89 Å in the perfect crystal.", "largest_force_eV_per_Å": 0.03, "triplet_above_the_closed_shell_at_this_structure_and_k_point_eV": 2.09, "nearest_and_most_shifted_atoms": {"columns": "atom, x, y and z (Å from the defect's middle), Bader charge (e), and initial-state shift (eV; C 1s, F 1s, Si 2p and Ti 2p) from its own site in the perfect crystal, or for one of the defect's own atoms from its reference", "rows": ["F1 0.800 0.560 -0.247 -0.89 +1.75", "Ti2 -0.800 -0.560 0.248 +1.79 +1.98", "Si3 0.735 2.366 0.415 +2.77 +2.17", "C4 -2.445 0.352 -0.320 -2.42 +1.03", "C5 -0.832 -2.444 -0.324 -2.43 +0.99", "C6 -0.822 -0.570 2.249 -2.45 +1.01", "Si7 2.586 -0.740 0.458 +2.66 +2.08", "Si8 0.734 0.333 -2.597 +2.65 +2.06", "C9 2.273 2.995 -0.306 -2.73 +1.31", "C10 0.720 2.093 2.217 -2.73 +1.36", "C11 -0.822 2.976 -0.305 -2.72 +1.43", "C12 -0.823 -0.572 -2.776 -2.71 +1.76", "C13 0.721 2.117 -2.839 -2.73 +1.42", "C14 3.816 0.327 -0.305 -2.72 +1.46", "Si15 -0.823 -2.395 -2.205 +2.74 +1.11", "Si16 -2.401 0.338 -2.205 +2.74 +1.12", "C17 2.255 -0.567 2.226 -2.73 +1.51", "C18 2.273 -0.574 -2.830 -2.72 +1.48", "C19 2.241 -2.342 -0.307 -2.71 +1.64"]}, "references": {"F_C(+1)": "One F lies 0.86 Å from a 4-fold site of C, with 2 Si at 1.79 to 1.80 Å. The site of C that holds F is of kind 2 of 2, which has 4 Si at 1.89 Å in the perfect crystal.", "Ti_Si(0)": "One Ti lies on a 4-fold site of Si, with 4 C at 2.00 to 2.02 Å. The site of Si that holds Ti is of kind 1 of 2, which has 4 C at 1.88 to 1.89 Å in the perfect crystal."}, "primitive_cell_Å": ["3.0779 0.0000 0.0000", "-1.5390 2.6655 0.0000", "0.0000 0.0000 10.0772"], "supercell_matrix": [[0, 4, 0], [2, -1, -1], [-5, -2, 0]], "nearest_image_Å": 12.3}, "run_times": ["r²SCAN relaxation in VASP, with core levels and a triplet's single point, 3 runs (160 atoms): 411 to 634 s each on 16 vCPUs (AMD EPYC).", "r²SCAN relaxation of the perfect cell in VASP, with core levels and Bader charges (160 atoms): 369 s on 16 vCPUs (AMD EPYC).", "r²SCAN single point in VASP, and its Bader charges in critic2, 4 runs (160 atoms): 179 to 319 s each on 16 vCPUs (AMD EPYC).", "r²SCAN single points without a core hole and with each, in VASP, from a semilocal warm-up, 4 runs (160 atoms): 423 to 1,858 s each on 16 vCPUs (AMD EPYC, Intel Xeon).", "HSE06 single point without a core hole, in VASP, from a semilocal warm-up, 4 runs (160 atoms): 336 to 651 s each on 16 vCPUs (AMD EPYC, Intel Xeon).", "HSE06 single point with a core hole, in VASP, from a semilocal warm-up, 7 runs (160 atoms): 445 to 4,862 s each on 16 vCPUs (AMD EPYC, Intel Xeon).", "PBEsol single points without a core hole and with each, in VASP, from a semilocal warm-up, 4 runs (160 atoms): 192 to 559 s each on 16 vCPUs (AMD EPYC, Intel Xeon).", "PBEsol single point without a core hole, in VASP, from a semilocal warm-up (160 atoms): 72 s on 16 vCPUs (AMD EPYC)."]}